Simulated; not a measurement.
{"title": "Co-reactant's ligand exchange, on α-cristobalite SiO₂(101) with 4.9 single silanols per nm²: first Zr(NEtMe)₄ binds at O–H and loses NEtMe as HNEtMe; and in this step N₂H₄ replaces the grafted group's NEtMe with NHNH₂, releasing HNEtMe", "sort": "co-reactant's ligand exchange", "process": "Steps of this sort occur in a co-reactant's half-cycle of atomic layer deposition. These molecules and this surface are one of many combinations that were calculated for comparison, and need not be a working process.", "equation": "O–Zr(NEtMe)₃* + N₂H₄ → O–Zr(NEtMe)₂(NHNH₂)* + HNEtMe", "notation": "A star marks what is bound to the surface. The atoms before a grafted atom count the surface's hydrogens that its ligands have taken, and it may be bonded to more. NEtMe is ethylmethylamido.", "surface": "α-cristobalite SiO₂(101) with 4.9 single silanols per nm², carrying the product of O–H* + Zr(NEtMe)₄ → O–Zr(NEtMe)₃* + HNEtMe. Its Zr atom is bonded to one O and one OH of the face's own", "molecules": ["Zr(NEtMe)₄, tetrakis(ethylmethylamido)zirconium (TEMAZ)", "N₂H₄, hydrazine", "HNEtMe, ethylmethylamine"], "series": [{"series": "on several surfaces: first Zr(NEtMe)₄ binds at X–H and loses NEtMe as HNEtMe; and in this step N₂H₄ replaces the grafted group's NEtMe with NHNH₂, releasing HNEtMe", "what_changes": "the surface", "here": "α-cristobalite SiO₂(101) with 4.9 single silanols per nm²"}, {"series": "on α-cristobalite SiO₂(101) with 4.9 single silanols per nm²: first M(NEtMe)₄ binds at O–H and loses NEtMe as HNEtMe; and in this step N₂H₄ replaces the grafted group's NEtMe with NHNH₂, releasing HNEtMe", "what_changes": "the central atom M", "here": "Zr"}, {"series": "on α-cristobalite SiO₂(101) with 4.9 single silanols per nm²: first ZrL₄ binds at O–H and loses L as HL; and in this step N₂H₄ replaces the grafted group's L with NHNH₂, releasing HL", "what_changes": "the ligand L", "here": "NEtMe"}, {"series": "on α-cristobalite SiO₂(101) with 4.9 single silanols per nm²: first Zr(NEtMe)₄ binds at O–H and loses NEtMe as HNEtMe; and in this step HY replaces the grafted group's NEtMe with Y, releasing HNEtMe", "what_changes": "the molecule HY", "here": "N₂H₄"}], "method": {"slab": "The slab was cut from the bulk crystal, with two sheets of tetrahedra. Its lowest layers are held at the bulk's places, and their cut bonds are capped with H. Its top was annealed with the learned potential PET-MAD-S 1.6, and r²SCAN+rVV10 then chose among several forms. The cell has r²SCAN+rVV10's own lattice constants. For this record DFT relaxed all but the 40 held atoms of the slab's 148 (ZrSi₃₂C₉H₃₉N₃O₆₄), in a periodic cell of 12.86 by 12.86 Å at 99° (1.63 nm²) that is 27.5 Å high. Any DFT that went into making the slab beforehand, as for its lattice constants, was done in our DFT code, another plane-wave PAW code.", "dft": "Plane-wave PAW DFT in VASP 6.6.1, with a cutoff of 500 eV, the Γ point alone, Gaussian smearing of 0.01 eV and a dipole correction. Each gas is one molecule in a box, at the same cutoff. The PAW datasets are VASP's C_GW_new, H_GW, N_GW_new, O_GW_new, Si and Zr_sv_GW, whose projectors are applied in real space on slabs. Structures were converged on r²SCAN+rVV10's own forces, to 0.03 eV/Å unless a doubt says otherwise, by our optimiser, in which a learned potential only chooses the next point. Each energy is then a single point from a fresh start, with its total moment held at a whole number. Where a closed shell on a slab had orbitals that polarise easily, or a narrow gap, a start with opposed moments was tried too, and a triplet if that won, if the gap was narrow or, in r²SCAN+rVV10, if one atom had filled and empty levels close together. A molecule with a small gap was tried at other total moments. Other methods began from r²SCAN+rVV10's moments, and on a slab kept an open shell's total. The lowest state is given, and that search can miss a lower one. The values in HSE06-D3(BJ), rev-vdW-DF2 and RPBE are such single points on r²SCAN+rVV10's structures, and not those methods' own minima or saddles. RPBE has no dispersion term, so can put a state that dispersion binds, as it does a large adsorbed molecule, far too high. Short launches in RPBE start each run, seed its spins, and print the charges of r²SCAN+rVV10's orbitals, which they then hold still. Their energies and forces, of which VASP can warn, aren't used.", "search": "Paths were searched with the potential PET-MAD (PET-MAD-S 1.6, learned from r²SCAN without spin), with D3(BJ) added. From 8 choices of reacting atoms it relaxed 274 poses with the bonds half made, tried to climb from 41 of them to saddles, and drove the bonds from 20 other starts, and found 35 paths, repeats included. The choices were of these sorts: at the grafted Zr, with the molecule's hydrogen going straight to the NEtMe; at the grafted Zr, with the molecule's proton passed on by an OH bonded to one Si; at the grafted Zr, with the molecule's proton passed on by an OH bonded to one Si and one Zr. A second learned potential made 173 further searches for saddles and relaxed 200 poses of the adsorbed gas. 7 of the lowest paths were then tried in DFT. The record gives one that runs downhill from the gas if there is one, and otherwise the lowest, preferring those without side reactions. Each saddle has a negative curvature in DFT, and was followed down on both sides. A lower path, or another reaction altogether, may exist. Any barrier between the gas and the path's start wasn't searched for in DFT.", "clusters": "A value “on a cluster” is the slab's in HSE06-D3(BJ), plus the named method's less HSE06-D3(BJ)'s on C5H33N5O4Si3Zr, which is cut from each structure around the reacting atoms, with H on its 13 cut bonds. A gas is its own cluster. Those runs are PySCF's, all-electron and scalar-relativistic (X2C), with density fitting and no counterpoise correction. The functionals are in x2c-TZVPPall with added diffuse functions, and the VV10 and rVV10 terms are evaluated on densities that were converged without them. Whatever the cluster leaves out, such as most of a molecule's binding by dispersion, stays the hybrid's. As a test of the cut, the change from r²SCAN+rVV10 to HSE06-D3(BJ) in the barrier differs by 0.02 eV between cluster and slab, or 3% of that value. In six other cases, ωB97M-V's values on a cluster lay a mean 0.07 eV (6%) from its values on the whole slab in our DFT code, mostly binding more, and 0.19 eV (25%) for one adsorption.", "zero_point_terms": "They are harmonic, from the vibrations of 18 atoms at and around the reacting bonds, with all the others held. Each is for r²SCAN+rVV10's own states, and needn't suit a method whose value is between others. None is given for a value whose free molecule isn't wholly among those atoms. DFT's are from central differences of 0.03 Å, which soften the turning of an X–H, so that a free H₂'s or HF's reads up to about 200i cm⁻¹. "}, "known_errors": ["This sort of step missed our check against measurements. Against 4 measured apparent activation energies, of silanes with silica's OH and of water with Al–CH₃, with zero-point terms added, r²SCAN+rVV10 was off by 0.27 eV on average (31% of their mean size), and too low in 2. On the same structures the error was 0.26 eV (30%) in HSE06-D3(BJ), 0.28 eV (33%) in rev-vdW-DF2, 0.48 eV (56%) in RPBE. Of 5 differences over 0.3 eV between those cases, r²SCAN+rVV10 had the right sign in 3, and was off by 0.45 eV (55%) on average. One reference was measured in supercritical CO₂, and one is our slope through two measured rates. No barrier of a metal precursor, or on a nitride, was checked. As a rough test of energies, one molecule's ligand exchanges in r²SCAN+rVV10 released this share of a whole cycle's measured heat, which includes the film's condensation: 72% for Al₂O₃. These checks, and any counts of repeated searches, are from calculations in our DFT code, another code. On our DFT code's structures for 81 cases, VASP's barriers and energies differed from that code's by a mean 0.016 eV in r²SCAN+rVV10 (1.4% of their mean size), by 0.009 eV or less in HSE06-D3(BJ) and RPBE (under 1%), and by 0.031 eV in rev-vdW-DF2 (3%). In the 38 quickest of 64 cases that were repeated whole, r²SCAN+rVV10's values differed by a median 0.013 eV (1%). But three of those searches ended with another path or site, and had values up to fourfold, or 1.5 eV, apart.", "In 97 random steps of this kind, searched with one potential, a second search with twice the tries found a path more than 0.1 eV lower, or one with no barrier, in 16, where barriers averaged 0.9 eV. Three slower ones hadn't ended, and neither search can find a mechanism that wasn't among its routes.", "In our DFT code, a finer k-mesh moved barriers and reaction energies by under 0.01 eV on average (under 1%), and by 0.17 eV at most.", "Energies are electronic ones, extrapolated to no smearing, with no zero-point, thermal or entropy terms and no spin–orbit coupling. They hold for this slab and coverage, and the slab's size wasn't varied for this case."], "doubts": ["Some of these results are doubtful; see the notes after them."], "reacting_bonds": {"site_and_mechanism": "at the grafted Zr, with the molecule's proton passed on by an OH bonded to one Si", "bonds_to_form": ["Zr112–N149", "H151–O97", "H101–N139"], "bonds_to_break": ["N149–H151", "O97–H101"], "bonds_free_to_break_or_stay": ["Zr112–N139"]}, "outcome": "Two saddles were found on the path.", "values": [{"quantity": "barrier", "definition": "The energy of saddle 1 less that of the adsorbed complex. It's the path's largest rise from a minimum to a later saddle. The path itself starts 0.66 eV above the latter, and no barrier between those two was calculated.", "eV": {"r²SCAN+rVV10": 0.7, "HSE06-D3(BJ)": 0.81, "rev-vdW-DF2": 0.77, "RPBE": 0.96, "ωB97M-V on a cluster": 0.84}, "agreement": "The slab's 3 methods with dispersion span 0.11 eV, or 16% of r²SCAN+rVV10's value.", "zero_point_term_to_add_eV": {"r²SCAN+rVV10": -0.05}}, {"quantity": "saddle's energy from the gas", "definition": "The energy of saddle 1 less that of the reactants apart. It's negative where the saddle lies below the gas's level.", "eV": {"r²SCAN+rVV10": -0.24, "HSE06-D3(BJ)": -0.07, "rev-vdW-DF2": -0.15, "RPBE": 0.66, "ωB97M-V on a cluster": 0.01}, "agreement": "The slab's 3 methods with dispersion agree on the sign, and span 0.17 eV, or 71% of r²SCAN+rVV10's value. RPBE, without dispersion, has the opposite sign to r²SCAN+rVV10."}, {"quantity": "reverse barrier, with further reactions", "definition": "The energy of saddle 1 less that of the path's end. It's the largest such rise on the way back from the path's end. It isn't that of the equation as written, since other bonds have changed too (in the path's end, H109–N115 formed).", "eV": {"r²SCAN+rVV10": 1.14, "HSE06-D3(BJ)": 1.15, "rev-vdW-DF2": 1.18, "RPBE": 1.06, "ωB97M-V on a cluster": null}, "agreement": "The slab's 3 methods with dispersion span 0.04 eV, or 4% of r²SCAN+rVV10's value.", "zero_point_term_to_add_eV": {"r²SCAN+rVV10": -0.1}}, {"quantity": "adsorption energy", "definition": "The energy of the adsorbed complex less that of the reactants apart. It's negative where the gas binds, before it reacts. Only places near the reacting sites were searched.", "eV": {"r²SCAN+rVV10": -0.94, "HSE06-D3(BJ)": -0.88, "rev-vdW-DF2": -0.92, "RPBE": -0.3, "ωB97M-V on a cluster": -0.82}, "agreement": "The slab's 3 methods with dispersion agree on the sign, and span 0.06 eV, or 6% of r²SCAN+rVV10's value. RPBE, without dispersion, has the same sign as r²SCAN+rVV10."}, {"quantity": "reaction energy, with further reactions", "definition": "The energy of the products apart less that of the reactants apart. It's negative where the step releases energy. The surface after was relaxed from this path's end, and may not be in its lowest form. It isn't that of the equation as written, since other bonds have changed too (in the surface after the step, H108–N150 and H109–N115 formed).", "eV": {"r²SCAN+rVV10": -1.44, "HSE06-D3(BJ)": -1.34, "rev-vdW-DF2": -1.35, "RPBE": -1.37, "ωB97M-V on a cluster": null}, "agreement": "The slab's 3 methods with dispersion agree on the sign, and span 0.10 eV, or 7% of r²SCAN+rVV10's value. RPBE, without dispersion, has the same sign as r²SCAN+rVV10."}, {"quantity": "reaction energy to the lowest product found", "definition": "The same equation's energy, to the lowest product of a separate search over sites and conformers, which a learned potential proposed and DFT relaxed. No path to that product was calculated. This case's series take this value. Its route or site, before it relaxed: at the grafted Zr, with the molecule's proton passed on by an OH bonded to one Si. In it O105 is bonded to H151 and Si82; Zr112 is bonded to O98, N127, N139, N149, N150 and O104; N149 is bonded to H152, N150 and Zr112; H151 is bonded to O105.", "eV": {"r²SCAN+rVV10": -0.33, "HSE06-D3(BJ)": -0.28, "rev-vdW-DF2": -0.3, "RPBE": -0.61}, "agreement": "The slab's 3 methods with dispersion agree on the sign, and span 0.05 eV, or 15% of r²SCAN+rVV10's value. RPBE, without dispersion, has the same sign as r²SCAN+rVV10."}, {"quantity": "reaction energy before anything leaves, with further reactions", "definition": "The energy of the path's end less that of the reactants apart. It isn't that of the equation as written, since other bonds have changed too (in the path's end, H109–N115 formed).", "eV": {"r²SCAN+rVV10": -1.38, "HSE06-D3(BJ)": -1.22, "rev-vdW-DF2": -1.33, "RPBE": -0.4, "ωB97M-V on a cluster": null}, "agreement": "The slab's 3 methods with dispersion agree on the sign, and span 0.16 eV, or 12% of r²SCAN+rVV10's value. RPBE, without dispersion, has the same sign as r²SCAN+rVV10."}, {"quantity": "desorption energy of what leaves, with further reactions", "definition": "The energy of the products apart less that of the path's end. It includes the surface's relaxation afterwards, and no barrier to it was searched for. It isn't that of the equation as written, since other bonds have changed too (in the surface after the step, H108–N150 and H109–N115 formed; in the path's end, H109–N115 formed).", "eV": {"r²SCAN+rVV10": -0.06, "HSE06-D3(BJ)": -0.12, "rev-vdW-DF2": -0.02, "RPBE": -0.97, "ωB97M-V on a cluster": null}, "agreement": "The slab's 3 methods with dispersion agree on the sign, and span 0.10 eV. RPBE, without dispersion, has the same sign as r²SCAN+rVV10."}], "rate_constants": {"about": "log₁₀ of rates in s⁻¹ over one saddle at one site, by harmonic transition-state theory. Each takes its method's energies, and r²SCAN+rVV10's quantum vibrations of the atoms that the zero-point terms cover, with those under 50 cm⁻¹ raised to that. The spread is that of the methods with dispersion. It isn't the whole error, since tunnelling, other paths, anharmonic motion and the other atoms' entropy are left out. None is given where a barrier is too low for the theory, or from a molecule that the method binds by under 3kT. They haven't been checked against measurements, and aren't rates of growth or etching.", "tables": [{"of": "From the adsorbed complex over saddle 1. The molecule can desorb instead, so this doesn't rank gases by how readily they react.", "rates": [{"celsius": 100, "log10_per_second": {"r²SCAN+rVV10": 3.8, "HSE06-D3(BJ)": 2.2, "rev-vdW-DF2": 2.8, "RPBE": 0.2, "ωB97M-V on a cluster": 1.9}, "spread_in_decades": 1.9}, {"celsius": 200, "log10_per_second": {"r²SCAN+rVV10": 5.7, "HSE06-D3(BJ)": 4.4, "rev-vdW-DF2": 4.9, "RPBE": 2.9, "ωB97M-V on a cluster": 4.2}, "spread_in_decades": 1.5}, {"celsius": 300, "log10_per_second": {"r²SCAN+rVV10": 6.9, "HSE06-D3(BJ)": 5.9, "rev-vdW-DF2": 6.3, "RPBE": 4.6, "ωB97M-V on a cluster": 5.7}, "spread_in_decades": 1.2}, {"celsius": 400, "log10_per_second": {"r²SCAN+rVV10": 7.8, "HSE06-D3(BJ)": 6.9, "rev-vdW-DF2": 7.2, "RPBE": 5.8, "ωB97M-V on a cluster": 6.7}, "spread_in_decades": 1.1}]}]}, "notes": ["Where two minima follow each other on the path, the saddle between them wasn't located. They can differ in conformation or in bonding.", "ωB97M-V on a cluster gave no energy for the path's end and the surface after the step. Its cluster would reach round the periodic cell.", "HSE06-D3(BJ)'s exact exchange is on VASP's coarser grid (PRECFOCK = Fast). "], "states": {"about": "All of these are r²SCAN+rVV10's, unless a key names another method. An atom's number is its place in the cell, and a bonded neighbour is any atom within about 1.3 times the sum of the covalent radii, which at a saddle can be a mere contact. Energies count from the surface before the step, with any arriving gas far away. An imaginary wavenumber is from DFT's curvature along a direction that the optimiser's model gave, so its size is roughly a lower limit. Stiff vibrations are the harmonic ones above 1300 cm⁻¹, of the atoms around the reacting bonds alone. A slab's gap and edges are those of the whole thin slab at its k-points, surface states and underside included, so they aren't the material's own. Where a molecule has no bound empty level, its LUMO is a state of its box. The dipole is the whole cell's, and is positive where its positive end is on top. Bader's charges are from VASP's smooth valence density, in basins that critic2 found, and in tests lay up to 0.23 e from those of our DFT code (about 6% of Si's, and 10% of H's). ", "in_order": [{"state": "the surface before the step", "is": "a minimum", "lengths_Å": {"H101–N139": 4.23, "O97–H101": 0.97, "Zr112–N139": 2.05}, "stiff_vibrations_per_cm": [2525, 3694, 3746], "bonded_neighbours_Å": {"O97": "H101 0.97, Si73 1.63", "H101": "O97 0.97", "Zr112": "O98 2.01, O104 2.56, N127 2.05, N139 2.05, N115 2.14", "N139": "C140 1.45, C138 1.45, Zr112 2.05"}, "bader_charges_e": {"O97": -1.49, "H101": 0.68, "Zr112": 2.45, "N139": -1.31}, "gap_eV": {"r²SCAN+rVV10": 3.58, "HSE06-D3(BJ)": 4.36}, "band_edges_from_the_vacuum_eV": {"r²SCAN+rVV10": {"highest_filled": -4.76, "lowest_empty": -1.18}, "HSE06-D3(BJ)": {"highest_filled": -5.38, "lowest_empty": -1.03}}, "dipole_e_Å": 0.32}, {"state": "the arriving gas", "is": "a molecule of N₂H₄", "lengths_Å": {"N149–H151": 1.02}, "stiff_vibrations_per_cm": [1319, 1669, 3424, 3526], "bonded_neighbours_Å": {"N149": "H152 1.01, H151 1.02, N150 1.43", "H151": "N149 1.02"}, "bader_charges_e": {"N149": -0.81, "H151": 0.4}, "homo_lumo_gap_eV": {"r²SCAN+rVV10": 5.76, "HSE06-D3(BJ)": 6.31}}, {"state": "the adsorbed complex", "is": "a minimum off the path, the lowest that was found with the gas whole, which may lie at another site", "energy_eV": -0.94, "lengths_Å": {"N149–H151": 1.02, "N149–H108": 1.57, "N149–O104": 2.6}, "stiff_vibrations_per_cm": [1377, 1643, 2273, 2288, 3400, 3510, 3730], "bonded_neighbours_Å": {"O104": "H108 1.05, Si81 1.63, Zr112 2.45", "H108": "O104 1.05", "N149": "H152 1.01, H151 1.02, N150 1.44", "H151": "N149 1.02"}, "bader_charges_e": {"O104": -1.51, "H108": 0.65, "N149": -0.82, "H151": 0.42, "sum over the atoms from the gas": 0.09}, "gap_eV": {"r²SCAN+rVV10": 3.46, "HSE06-D3(BJ)": 4.23}, "dipole_e_Å": 0.27}, {"state": "the path's start", "is": "a minimum", "energy_eV": -0.28, "lengths_Å": {"Zr112–N149": 2.67, "H151–O97": 2.25, "H101–N139": 1.75, "N149–H151": 1.02, "O97–H101": 1.01, "Zr112–N139": 2.14}}, {"state": "saddle 1", "is": "a saddle", "energy_eV": -0.24, "lengths_Å": {"Zr112–N149": 2.6, "H151–O97": 1.99, "H101–N139": 1.4, "N149–H151": 1.03, "O97–H101": 1.14, "Zr112–N139": 2.22}, "angles_deg": {"H151–N149–Zr112": 101, "N139–Zr112–N149": 69, "N149–H151–O97": 147, "H101–O97–H151": 74, "O97–H101–N139": 173, "Zr112–N139–H101": 96}, "imaginary_wavenumber_per_cm": 424, "bonded_neighbours_Å": {"O97": "H101 1.14, Si73 1.60", "H101": "O97 1.14", "Zr112": "O98 2.04, O104 2.41, N127 2.07, N115 2.13, N139 2.22, N149 2.60", "N139": "C140 1.47, C138 1.48, Zr112 2.22", "N149": "H152 1.02, H151 1.03, N150 1.43, Zr112 2.60", "H151": "N149 1.03"}, "bader_charges_e": {"O97": -1.51, "H101": 0.59, "Zr112": 2.5, "N139": -1.25, "N149": -0.87, "H151": 0.49}, "gap_eV": {"r²SCAN+rVV10": 3.23, "HSE06-D3(BJ)": 3.88}, "dipole_e_Å": 0.79}, {"state": "intermediate 1", "is": "a minimum", "energy_eV": -0.5, "lengths_Å": {"Zr112–N149": 2.44, "H151–O97": 1.54, "H101–N139": 1.05, "N149–H151": 1.08, "O97–H101": 1.77, "Zr112–N139": 2.45}}, {"state": "intermediate 2", "is": "a minimum", "energy_eV": -0.58, "lengths_Å": {"Zr112–N149": 2.36, "H151–O97": 1.4, "H101–N139": 1.02, "N149–H151": 1.13, "O97–H101": 2.76, "Zr112–N139": 2.55}}, {"state": "saddle 2", "is": "a saddle", "energy_eV": -0.57, "lengths_Å": {"Zr112–N149": 2.32, "H151–O97": 1.25, "H101–N139": 1.02, "N149–H151": 1.24, "O97–H101": 2.82, "Zr112–N139": 2.57}, "angles_deg": {"H151–N149–Zr112": 107, "N139–Zr112–N149": 73, "N149–H151–O97": 168, "H101–O97–H151": 63, "O97–H101–N139": 115, "Zr112–N139–H101": 91}, "imaginary_wavenumber_per_cm": 374, "bonded_neighbours_Å": {"O97": "H151 1.25, Si73 1.57", "H101": "N139 1.02", "Zr112": "O98 2.01, O104 2.41, N127 2.06, N115 2.13, N149 2.32, N139 2.57", "N139": "H101 1.02, C140 1.48, C138 1.50, Zr112 2.57", "N149": "H152 1.02, H151 1.24, N150 1.45, Zr112 2.32", "H151": "N149 1.24, O97 1.25"}, "bader_charges_e": {"O97": -1.53, "H101": 0.44, "Zr112": 2.5, "N139": -1.18, "N149": -0.96, "H151": 0.6}, "gap_eV": {"r²SCAN+rVV10": 3.21, "HSE06-D3(BJ)": 4.21}, "dipole_e_Å": 0.83}, {"state": "the path's end", "is": "a minimum", "energy_eV": -1.38, "lengths_Å": {"Zr112–N149": 2.15, "H151–O97": 0.97, "H101–N139": 1.02, "N149–H151": 4.78, "O97–H101": 2.05, "Zr112–N139": 2.43}, "bonded_neighbours_Å": {"O97": "H151 0.97, Si73 1.64", "H101": "N139 1.02", "Zr112": "O98 2.02, O104 2.37, N127 2.04, N149 2.15, N115 2.35, N139 2.43", "N139": "H101 1.02, C140 1.47, C138 1.49, Zr112 2.43", "N149": "H152 1.02, N150 1.43, Zr112 2.15", "H151": "O97 0.97"}, "bader_charges_e": {"O97": -1.5, "H101": 0.47, "Zr112": 2.54, "N139": -1.21, "N149": -0.94, "H151": 0.69}, "gap_eV": {"r²SCAN+rVV10": 3.75, "HSE06-D3(BJ)": 4.73}, "dipole_e_Å": 1.16, "other_bonds_since_the_reactants": "H109–N115 formed, and O105–H109 parted"}, {"state": "the surface after the step", "is": "a minimum", "lengths_Å": {"Zr112–N149": 2.21, "H151–O97": 0.97, "N149–H151": 4.62}, "stiff_vibrations_per_cm": [1396, 1436, 1494, 2701, 3416, 3505, 3657], "bonded_neighbours_Å": {"O97": "H151 0.97, Si73 1.64", "Zr112": "O98 2.01, O105 2.17, O104 2.23, N127 2.07, N149 2.21, N115 2.45", "N149": "H152 1.01, N150 1.44, Zr112 2.21", "H151": "O97 0.97"}, "bader_charges_e": {"O97": -1.5, "Zr112": 2.6, "N149": -0.89, "H151": 0.69}, "gap_eV": {"r²SCAN+rVV10": 3.83, "HSE06-D3(BJ)": 4.37}, "band_edges_from_the_vacuum_eV": {"r²SCAN+rVV10": {"highest_filled": -4.6, "lowest_empty": -0.77}, "HSE06-D3(BJ)": {"highest_filled": -5.2, "lowest_empty": -0.84}}, "dipole_e_Å": 0.87, "other_bonds_since_the_reactants": "O105–Zr112, H108–N150 and H109–N115 formed, and O104–H108 and O105–H109 parted"}, {"state": "the leaving gas", "is": "a molecule of C₃H₉N", "lengths_Å": {"H101–N139": 1.02}, "stiff_vibrations_per_cm": [1469, 3464], "bonded_neighbours_Å": {"H101": "N139 1.02", "N139": "H101 1.02, C140 1.45, C138 1.45"}, "bader_charges_e": {"H101": 0.38, "N139": -1.13}, "homo_lumo_gap_eV": {"r²SCAN+rVV10": 5.1, "HSE06-D3(BJ)": 5.58}}]}, "structures": {"about": "Positions in Å of the reacting groups and the atoms that hold them, with the vacuum along +z. The slab is periodic in its plane, so two bonded atoms may be printed a cell apart. The minima and saddles are r²SCAN+rVV10's.", "the path's start": "Si73 4.85 7.49 12.45; O97 4.99 8.09 13.94; O98 1.85 11.10 13.91; H101 4.23 8.33 14.55; O104 4.75 11.57 14.09; Zr112 2.99 10.78 15.58; N115 3.80 12.49 16.62; N127 1.32 10.87 16.79; C137 0.86 7.56 16.22; C138 2.04 7.89 15.31; N139 3.15 8.67 15.89; C140 3.85 7.89 16.91; H141 0.20 6.85 15.71; H142 0.29 8.46 16.45; H143 1.17 7.10 17.16; H144 1.65 8.47 14.47; H145 2.44 6.96 14.88; H146 4.76 7.41 16.52; H147 3.22 7.09 17.31; H148 4.14 8.51 17.78; N149 5.50 10.15 16.26; N150 6.30 11.31 16.03; H151 5.76 9.45 15.56; H152 5.67 9.76 17.18; H153 7.28 11.18 16.27; H154 5.84 12.07 16.55", "saddle 1": "Si73 4.84 7.51 12.48; O97 4.91 8.12 13.96; O98 1.88 11.04 13.93; H101 4.10 8.29 14.74; O104 4.77 11.56 14.06; Zr112 3.08 10.71 15.55; N115 3.85 12.40 16.59; N127 1.48 10.72 16.86; C137 0.89 7.51 16.20; C138 2.07 7.78 15.28; N139 3.23 8.51 15.81; C140 3.89 7.77 16.89; H141 0.20 6.82 15.71; H142 0.36 8.44 16.43; H143 1.19 7.05 17.15; H144 1.70 8.35 14.43; H145 2.43 6.82 14.86; H146 4.84 7.32 16.55; H147 3.27 6.95 17.25; H148 4.10 8.40 17.77; N149 5.53 10.00 16.08; N150 6.42 11.11 15.89; H151 5.71 9.34 15.31; H152 5.73 9.52 16.95; H153 7.39 10.85 15.99; H154 6.13 11.84 16.55", "saddle 2": "Si73 4.90 7.47 12.49; O97 4.90 8.08 13.94; O98 1.64 11.25 13.83; H101 2.15 8.63 14.31; O104 4.66 11.53 14.10; Zr112 2.76 11.06 15.50; N115 3.40 12.97 16.20; N127 1.44 11.09 17.08; C137 -0.38 8.17 16.41; C138 0.34 8.76 15.22; N139 1.84 8.68 15.29; C140 2.31 7.41 15.89; H141 -1.45 8.38 16.30; H142 -0.06 8.62 17.35; H143 -0.27 7.09 16.48; H144 0.08 9.81 15.11; H145 0.00 8.24 14.32; H146 3.36 7.27 15.65; H147 1.76 6.55 15.49; H148 2.17 7.44 16.97; N149 4.53 9.61 15.86; N150 5.87 10.15 15.77; H151 4.59 8.85 14.87; H152 4.48 8.98 16.66; H153 6.53 9.43 15.47; H154 6.17 10.56 16.65", "the path's end": "Si73 4.92 7.49 12.36; O97 5.21 8.08 13.86; O98 1.69 11.26 13.89; H101 3.69 9.16 14.71; O104 4.65 11.75 14.21; Zr112 2.72 11.62 15.59; N115 2.62 13.96 15.71; N127 1.18 11.51 16.92; C137 1.24 7.99 16.66; C138 1.99 8.31 15.39; N139 3.16 9.22 15.58; C140 4.08 8.67 16.59; H141 0.35 7.41 16.40; H142 0.91 8.91 17.15; H143 1.84 7.40 17.36; H144 1.33 8.79 14.67; H145 2.35 7.38 14.93; H146 5.05 9.14 16.49; H147 4.20 7.59 16.46; H148 3.70 8.87 17.60; N149 4.46 11.71 16.86; N150 5.81 11.70 16.39; H151 6.15 8.21 14.07; H152 4.45 11.71 17.87; H153 6.34 10.89 16.70; H154 6.32 12.53 16.69"}, "notes_on_the_results": {"doubts": ["The path's start lies 0.66 eV above the adsorbed complex. No path up to it was converged, so a higher saddle may lie there. Or a much easier way may start from that complex.", "What leaves is still bonded at the path's end (Zr112–N139), yet its leaving costs little or nothing. The surface's rearrangement afterwards probably hides that cost, so the desorption energy and the largest rise may be far too low.", "By the path's end, H109–N115 formed, and O105–H109 parted too. The equation doesn't show that, and the energies include it.", "By the surface after the step, H108–N150 formed, and O104–H108 parted too. The equation doesn't show that, and the energies include it.", "Another proposed path, which might be lower, came to nothing in DFT. It reacted in another way first.", "One of the potential's lowest adsorbed complexes reacted as DFT relaxed it, by this step or another, so there may be a way with no barrier, or a deeper well before the saddle."]}, "run_times": ["search for the lowest product with the learned potential PET-MAD and D3(BJ), 2 runs (154 to 161 atoms): 656 to 1,404 s each on 16 vCPUs (AMD EPYC, Intel Xeon).", "first guesses at the step's saddles with the learned potential PET-MAD and D3(BJ), 2 runs (154 to 161 atoms): 846 to 910 s each on 16 vCPUs (AMD EPYC).", "relaxations with a learned potential, and not DFT, 3 runs (141 to 154 atoms): 29 to 65 s each on one shared H100.", "checks of the proposed structures with the learned potential PET-MAD and D3(BJ), 3 runs (154 to 161 atoms): 88 to 1,485 s each on 8 vCPUs (AMD EPYC).", "search for the step's paths with the learned potential PET-MAD and D3(BJ) (154 atoms): 11,572 s on 16 vCPUs (AMD EPYC).", "searches for saddles and their ends with a learned potential, and not DFT, 3 runs (154 atoms): 27 to 333 s each on one shared H100.", "single points of a molecule or a capped cluster in HSE06-D3(BJ), ωB97M-V, r²SCAN+rVV10, in a triple-zeta basis, in PySCF (45 atoms): 616 s on 16 vCPUs (AMD EPYC).", "single points of a molecule or a capped cluster in HSE06-D3(BJ), ωB97M-V, r²SCAN+rVV10, in a triple-zeta basis, in PySCF, 2 runs (6 to 13 atoms): 22 to 47 s each on 8 vCPUs (AMD EPYC).", "single points of a molecule or a capped cluster in HSE06-D3(BJ), ωB97M-V, r²SCAN+rVV10, in a triple-zeta basis, in PySCF, 3 runs (51 atoms): 643 to 826 s each on 32 vCPUs (AMD EPYC, Intel Xeon)."]}